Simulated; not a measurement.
{"formula": "Ag3VF8", "space_group": "C222", "property": "effective masses", "method": {"name": "r²SCAN without spin–orbit coupling or phonons, as the bare bands' conductivity masses, averaged over each edge's carriers at 300 K", "program": "The DFT code and BoltzTraP2 26.3.1", "known_error": "We have no test on magnets or on bands as narrow as its electrons', whose masses depend strongly on the functional, and whose real carriers often hop as small polarons."}, "notes": ["A carrier's mass is the harmonic mean over directions.", "The distance to the next band is the least at one k-point, among the states within 0.1 eV of the edge.", "A density-of-states mass is that of one band with both spins which would hold as many carriers.", "The moments are held in their order, which a real crystal may have lost at 300 K. Another order, even of nearly the same energy, can halve or double a heavy mass.", "Coordinates of k are in the reciprocal axes of the conventional cell.", "The remaining notes are on the crystal's structure and ground state.", "r²SCAN can choose the wrong magnetic order, or give one to a crystal that really has none."], "caution": "Some of these results are doubtful; see the notes after them.", "structure": {"cell": {"a": 5.492, "b": 10.96, "c": 7.077}, "sites": [["Ag", "2a", 0, 0, 0], ["Ag", "4k", 0.25, 0.25, 0.7611], ["V", "2d", 0, 0, 0.5], ["F", "4g", 0, 0.1918, 0], ["F", "4h", 0, 0.1671, 0.5], ["F", "8l", 0.2275, 0.012, 0.682]], "relaxed_in": "r²SCAN", "starting_structure": "a calculated one from the Alexandria database"}, "values": {"electron_mass_mₑ": 4.8, "electron_masses_by_direction_mₑ": {"along c": 2.1, "along b": 12, "along a": 13}, "electron_density_of_states_mass_mₑ": 7.1, "effective_density_of_conduction_states_at_300_K_per_cm3": 4.7e+20, "conduction_bottom_at": "zone-boundary point k = (0, 1, 0.5)", "distance_to_the_next_conduction_band_of_its_spin_eV": 0.0, "distance_to_the_conduction_bottom_of_the_other_spin_eV": 0.47, "hole_mass_mₑ": 2.6, "hole_masses_by_direction_mₑ": {"along c": 1.6, "along a": 2.7, "along b": 6.6}, "hole_density_of_states_mass_mₑ": 2.2, "effective_density_of_valence_states_at_300_K_per_cm3": 8.4e+19, "valence_top_at": "zone-boundary point k = (0, 1, 0)", "distance_to_the_next_valence_band_of_its_spin_eV": 0.09, "distance_to_the_valence_top_of_the_other_spin_eV": 0.04}, "ground_state": {"method": "r²SCAN", "program": "dft", "energy_above_hull_meV_per_atom": 83, "magnetic_order": "ferrimagnetic", "kind_of_order_is_decided_in_this_method": false}, "notes_on_the_results": {"notes": ["The real crystal may be a metal, without these band edges.", "The remaining notes are on the crystal's structure and ground state.", "The magnetic order is undecided, since the lowest states are too close to rank with confidence.", "The gap depends on the order: in r²SCAN and on the same k-points, another state, with opposed spins and no net moment, has a gap that is 0.06 eV wider.", "In r²SCAN, a gap as narrow as this crystal's is often half the real one, or less."]}, "run_times": {"this_property": ["r²SCAN single point with band energies, 6 runs (12 atoms, 240 k-points, spin-polarised): from 16 s (bands at 1 k-point) to 50 s (bands at 320 k-points) on 16 vCPUs (AMD EPYC), summing to 3.9 min.", "BoltzTraP2, band interpolation and Boltzmann transport (12 atoms, 8 bands, 554 irreducible k-points): 11 s on 4 vCPUs (AMD EPYC).", "Together these used 63 vCPU-minutes."]}}